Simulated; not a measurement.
{"material": "amorphous Si₂N₂O", "defect": "interstitial H", "method": "These results are calculated by density functional theory, in the hybrid HSE06 unless a key names another functional. The film is modelled by 6 periodic cells, with no surface, which were chosen from 32 for a low energy, a wide gap and few dangling bonds. First the learned potential PET-MAD-S 1.6 quenched 1 from the melt at about 60 K/ps, with springs to keep hot anions from pairing; learned NEP potentials quenched 5 from the melt at about 4 K/ps and a chosen density, with springs against gas molecules, and the learned PET-MAD-S 1.6 annealed those. r²SCAN then aged each by keeping whichever of over 100 local disturbances lowered it, and r²SCAN+rVV10 relaxed it to zero stress. Plain r²SCAN then relaxed its atoms once more. Each site is a random hollow of a cell. The film only relaxes about the defect, and isn't melted or annealed with it, so an impurity that was there during growth may be bonded otherwise. The search can move the defect by a bond or more, and to another place at each charge. Our plane-wave PAW DFT code relaxed each charge at fixed volume and spin, first in r²SCAN (500 eV) from distorted starts and from the neighbouring charges' structures, and then in HSE06 (450 eV) from the best of those, at the k-point (¼, ¼, ¼), with Γ too for the band edges. Spin–orbit coupling and zero-point motion are left out. Charged cells have Kumagai and Oba's correction, and vertical levels that of Gake et al., both in our own code, with the film's dielectric constants from perturbation theory in r²SCAN, at Γ in one to three of its cells.", "known_error": "In our tests, mostly on vacancies, H and main-group guests in oxides and nitrides, a site's thermodynamic level in HSE06 moved by 0.05 eV in VASP at the same structures (root mean square), by 0.2 in a cell four times as large, and by 0.2 with 60% more starts, which moved a mean of six sites by 0.1. Most hardly moved, and a few by 1 eV or more. Those starts moved HSE06's vertical levels by 0.4 eV, and formation energies in both HSE06 and r²SCAN by 0.2, apart from two sites in Si₃N₄. Where we compared them, HSE06's gaps of such cells lay from about 1.5 eV under measured ones (SiO₂ and AlN) to about 1 over (Nb₂O₅), so whether a level near an edge is in a real film's gap isn't settled.", "check_against_measurements": "We found no measured level of an identified defect in an amorphous nitride. In HSE06, eleven vertical levels in amorphous oxides were 0.9 eV from measured absorption, photoemission and detrapping energies (root mean square), which misses our bar of 0.6, though an absorption also has the attraction that these leave out. The error in a change was 1.2 eV, against 2.1 for predicting none. HSE06's thermodynamic levels in two silicate glasses failed against redox potentials in melts: under 80% of pairs were in order, and changes were worse than predicting none. A melt compensates each charge and these cells don't, and the errors follow the defect's charge, by about 1 eV for each unit.", "definitions": "A level is the Fermi level at which two relaxed charges are equal in energy, whatever barrier lies between them. A vertical level keeps the atoms of its first charge, and has no attraction between electron and hole. Each method's edges are its own highest filled and lowest empty levels of the same cell with nothing added. They can be tail states, and they and the film's own traps can lie on the miscoordinated atoms that a fast quench leaves. U is the level at which a charge gains an electron less that at which it loses one. It is given only at sites where every carrier is on or beside the defect, so its mean needn't be the difference of the mean levels. A carrier counts as spread if under about half of it lies in a sphere of 15 atoms' volume. So small a cell can't hold a shallow, hydrogen-like state. A state with no unpaired electron is spin-restricted. Each method has its own state of each charge, which is the lowest that it found, except that one with a spread carrier has to be 0.7 eV lower to count, and one with a carrier trapped elsewhere 0.5 eV. Charges that weren't tried can be lower, as the film itself can trap further carriers. A bond is any contact within 0.45 Å of the covalent radii's sum that no third atom bridges at over 80°. Formation energies have the Fermi level at the method's own valence edge, and exchange atoms with H₂ molecules. They leave out what the glass itself gained, where undoing the defect shows a gain. An atom's spin or share is that in its Voronoi cell.", "charges_tried": ["+1", "0", "−1"], "site": "8 of 12", "place_angstrom": [2.35, 1.32, 5.66], "the_host_cells_atoms_by_number_of_bonds_in_r2scan": {"N": {"3": 44}, "O": {"2": 21, "3": 1}, "Si": {"4": 43, "5": 1}}, "structure_before_relaxing_made_from_the_r2scan_host": {"lattice_angstrom": [[11.263, -0.016, 0.034], [-0.017, 10.903, 0.056], [0.034, 0.056, 10.665]], "positions_angstrom": {"N1": [6.02, 0.72, 3.54], "N2": [8.65, 7.94, 7.77], "N3": [4.71, 7.51, 4.01], "N4": [7.74, 3.04, 8.18], "N5": [6.32, 3.41, 5.76], "N6": [2.37, 7.29, 5.45], "N7": [6.5, 10.7, 0.97], "N8": [9.62, 5.68, 1.91], "N9": [10.69, 3.6, 8.2], "N10": [6.73, 6.62, 5.93], "N11": [1.25, 10.53, 1.09], "N12": [2.36, 8.03, 0.31], "N13": [1.79, 3.39, 8.07], "N14": [4.74, 6.95, 9.86], "N15": [2.64, 7.97, 8.29], "N16": [6.69, 5.69, 8.48], "N17": [4.61, 8.49, 6.54], "N18": [7.08, 6.24, 0.83], "N19": [3.99, 10.61, 2.2], "N20": [11.16, 1.14, 9.6], "N21": [6.16, 3.87, 10.51], "N22": [10.05, 3.63, 3.53], "N23": [0.13, 8.1, 6.72], "N24": [7.45, 0.67, 6.04], "N25": [9.88, 1.01, 4.5], "N26": [3.45, 3.3, 0.99], "N27": [0.91, 2.76, 0.24], "N28": [10.05, 10.53, 7.37], "N29": [9.3, 9.41, 5.38], "N30": [0.41, 9.38, 9.29], "N31": [7.08, 8.58, 10.02], "N32": [9.05, 10.04, 9.87], "N33": [0.37, 3.45, 5.36], "N34": [3.88, 5.75, 7.33], "N35": [4.93, 4.99, 4.56], "N36": [2.87, 6.47, 2.73], "N37": [0.07, 6.18, 4.13], "N38": [4.34, 9.75, 10.13], "N39": [4.14, 2.52, 3.79], "N40": [4.3, 4.11, 8.98], "N41": [4.5, 10.82, 5.25], "N42": [9.05, 2.83, 6.14], "N43": [6.81, 9.15, 4.66], "N44": [0.33, 7.7, 1.61], "O45": [0.87, 5.58, 6.73], "O46": [2.13, 9.99, 6.81], "O47": [8.67, 4.71, 10.08], "O48": [5.34, 8.25, 1.4], "O49": [2.15, 9.01, 3.32], "O50": [10.62, 1.09, 1.84], "O51": [9.45, 7.24, 10.31], "O52": [1.65, 5.37, 0.57], "O53": [4.24, 11.06, 7.78], "O54": [6.55, 0.19, 8.98], "O55": [9.15, 7.69, 3.39], "O56": [7.66, 3.94, 2.01], "O57": [3.64, 3.22, 6.32], "O58": [5.13, 4.85, 2.14], "O59": [8.9, 5.35, 7.1], "O60": [8.79, 10.11, 2.89], "O61": [8.21, 1.54, 2.19], "O62": [2.38, 0.68, 3.57], "O63": [4.5, 1.57, 9.88], "O64": [5.68, 2.27, 1.63], "O65": [7.86, 5.13, 4.17], "O66": [1.39, 3.97, 2.74], "Si67": [9.17, 3.78, 7.54], "Si68": [4.98, 9.83, 1.1], "Si69": [5.76, 7.96, 5.31], "Si70": [3.78, 10.08, 6.59], "Si71": [7.27, 4.25, 9.29], "Si72": [7.35, 10.28, 10.2], "Si73": [10.47, 6.95, 2.75], "Si74": [2.31, 10.43, 2.49], "Si75": [4.16, 0.69, 3.67], "Si76": [7.44, 2.35, 6.53], "Si77": [3.55, 8.22, 9.74], "Si78": [7.74, 6.49, 7.34], "Si79": [1.84, 6.79, 1.35], "Si80": [8.65, 8.37, 9.45], "Si81": [8.77, 5.95, 0.44], "Si82": [2.97, 7.76, 3.92], "Si83": [6.52, 4.7, 1.21], "Si84": [4.6, 3.12, 10.29], "Si85": [6.26, 10.78, 5.0], "Si86": [4.7, 3.4, 5.12], "Si87": [1.82, 3.86, 1.15], "Si88": [3.39, 7.29, 6.86], "Si89": [8.44, 8.99, 4.02], "Si90": [8.8, 4.58, 2.96], "Si91": [10.44, 10.63, 9.03], "Si92": [3.3, 4.08, 7.65], "Si93": [0.54, 2.77, 9.19], "Si94": [6.69, 1.04, 2.08], "Si95": [9.17, 0.13, 5.87], "Si96": [4.92, 0.19, 9.16], "Si97": [4.42, 5.98, 3.3], "Si98": [4.96, 5.7, 8.7], "Si99": [6.57, 5.06, 5.15], "Si100": [0.39, 1.11, 0.57], "Si101": [9.43, 0.71, 2.86], "Si102": [6.05, 7.44, 0.16], "Si103": [0.29, 4.42, 3.88], "Si104": [0.62, 4.0, 6.96], "Si105": [0.92, 8.96, 0.34], "Si106": [0.73, 6.83, 5.68], "Si107": [1.29, 8.92, 7.8], "Si108": [9.85, 8.82, 6.84], "Si109": [4.48, 3.11, 2.29], "Si110": [10.15, 2.64, 4.91], "H111": [2.35, 1.32, 5.66]}}, "gap_in_hse06_ev": 4.63, "gap_in_r2scan_ev": 3.67, "levels": [{"charges": "+1/0", "above_valence_edge_in_hse06_ev": 3.63, "below_conduction_edge_in_hse06_ev": 1.0, "above_valence_edge_in_r2scan_ev": 2.87, "notes_on_hse06": ["Here the spin changes on the atoms beside the H, and hardly on the H itself."]}, {"charges": "0/−1", "above_valence_edge_in_hse06_ev": 2.03, "below_conduction_edge_in_hse06_ev": 2.6, "above_valence_edge_in_r2scan_ev": 1.37, "notes_on_hse06": ["Here the spin changes on the atoms beside the H, and hardly on the H itself."]}, {"charges": "+1/−1", "above_valence_edge_in_hse06_ev": 2.83, "below_conduction_edge_in_hse06_ev": 1.8, "above_valence_edge_in_r2scan_ev": 2.12}], "vertical_levels": [{"from_charge": "0", "to_charge": "+1", "above_valence_edge_in_hse06_ev": 0.38, "below_conduction_edge_in_hse06_ev": 4.24}, {"from_charge": "0", "to_charge": "−1", "above_valence_edge_in_hse06_ev": 3.93, "below_conduction_edge_in_hse06_ev": 0.7}], "u_by_charge_in_hse06_ev": {"0": -1.6}, "states_in_hse06": [{"charge": "+1", "unpaired_electrons": 0, "carriers": "on or beside the defect", "lowest_of_the_charges_tried_at_fermi_levels": "below 2.83 eV", "formation_energy_in_hse06_ev": -2.43, "formation_energy_in_r2scan_ev": -1.74, "correction_included_in_hse06_ev": 0.28, "bonds_of_the_added_H": "O at 0.96 Å", "unpaired_electrons_tried_in_either_method": [0], "starts": {"HSE06": 1, "r²SCAN": 21}, "largest_force_ev_per_angstrom": 0.012, "relaxed_positions_of_atoms_that_moved_over_0.15_angstrom": {"N1": [6.22, 0.66, 3.56], "N19": [3.95, 10.75, 2.27], "O62": [1.92, 0.72, 3.43], "Si75": [4.51, 0.69, 3.67], "H111": [1.17, 0.67, 4.03]}}, {"charge": "0", "unpaired_electrons": 1, "carriers": "on or beside the defect", "formation_energy_in_hse06_ev": 1.2, "formation_energy_in_r2scan_ev": 1.13, "bonds_of_the_added_H": "N at 1.01 Å", "shortest_new_or_shortened_unbridged_contacts_between_the_films_cations": ["Si92–Si104 at 2.57 Å"], "atoms_with_most_spin": [{"atom": "Si92", "spin": 0.39, "from_the_added_atom_angstrom": 2.6, "bonds": "O at 1.64, N at 1.70, N at 1.75, Si at 2.56 Å"}, {"atom": "N13", "spin": 0.17, "from_the_added_atom_angstrom": 1.0, "bonds": "H at 1.01, Si at 1.75, Si at 1.80 Å"}, {"atom": "Si104", "spin": 0.12, "from_the_added_atom_angstrom": 2.6, "bonds": "O at 1.66, N at 1.74, N at 1.80, N at 1.80, Si at 2.56 Å"}, {"atom": "O45", "spin": 0.1, "from_the_added_atom_angstrom": 4.0, "bonds": "Si at 1.62, Si at 1.66 Å"}], "unpaired_electrons_tried_in_either_method": [1], "starts": {"HSE06": 1, "r²SCAN": 28}, "largest_force_ev_per_angstrom": 0.026, "relaxed_positions_of_atoms_that_moved_over_0.15_angstrom": {"N9": [10.82, 3.71, 8.27], "N13": [1.65, 2.66, 7.97], "N20": [10.98, 1.07, 9.72], "N21": [6.06, 3.94, 10.42], "N34": [4.08, 5.88, 7.21], "N40": [4.08, 4.24, 8.94], "Si84": [4.49, 3.2, 10.19], "Si92": [3.3, 4.33, 7.44], "Si93": [0.42, 2.59, 9.21], "Si104": [0.81, 3.9, 6.96], "H111": [2.32, 1.96, 7.68]}}, {"charge": "−1", "unpaired_electrons": 0, "lowest_of_the_charges_tried_at_fermi_levels": "above 2.83 eV", "formation_energy_in_hse06_ev": 3.23, "formation_energy_in_r2scan_ev": 2.5, "correction_included_in_hse06_ev": 0.19, "bonds_of_the_added_H": "N at 1.01 Å", "shortest_new_or_shortened_unbridged_contacts_between_the_films_cations": ["Si92–Si104 at 2.29 Å"], "unpaired_electrons_tried_in_either_method": [0], "starts": {"HSE06": 1, "r²SCAN": 16}, "largest_force_ev_per_angstrom": 0.04, "relaxed_positions_of_atoms_that_moved_over_0.15_angstrom": {"N9": [10.98, 3.59, 8.2], "N13": [2.03, 2.27, 8.43], "N20": [10.95, 1.08, 9.77], "N21": [6.05, 3.91, 10.42], "N34": [4.08, 5.88, 7.12], "N40": [4.03, 4.14, 8.9], "O45": [0.58, 5.75, 6.72], "O50": [10.66, 1.05, 2.01], "O57": [3.72, 2.98, 6.38], "Si67": [9.35, 3.78, 7.64], "Si84": [4.48, 3.17, 10.2], "Si92": [2.93, 3.59, 7.67], "Si93": [0.54, 2.52, 9.25], "Si98": [4.86, 5.67, 8.55], "Si104": [0.85, 4.18, 6.9], "H111": [2.52, 1.43, 8.7]}}]}